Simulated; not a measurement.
{"formula": "Nb3SBr3Cl4", "space_group": "P3m1", "property": "spin–orbit splittings at the band edges", "method": {"name": "r²SCAN with spin–orbit coupling", "program": "dft", "known_error": "In our tests on 11 semiconductors with no atom heavier than tellurium, r²SCAN's split-off energies were typically 5% under the measured ones (in Carrier and Wei, arXiv:cond-mat/0403409), while its gaps are usually too narrow, and its spin splittings have had only one test against measurement (Sakano et al., arXiv:1205.3005)."}, "notes": ["The bands, and so the gap, were made self-consistent with spin–orbit coupling, with no atom moved."], "caution": "Some of these results are doubtful; see the notes after them.", "structure": {"cell": {"a": 6.915, "c": 6.214}, "sites": [["Nb", "3d", 0.1386, 0.8614, 0], ["S", "1a", 0, 0, 0.2768], ["Br", "3d", 0.8291, 0.1709, 0.7254], ["Cl", "1b", "1/3", "2/3", 0.7902], ["Cl", "3d", 0.4999, 0.5001, 0.2143]], "relaxed_in": "r²SCAN+rVV10", "starting_structure": "a calculated one, made by putting other elements into a structure from the Materials Project or the Crystallography Open Database and relaxing it with the learned potential PET-OMat"}, "values": {"r²SCAN_gap_without_the_coupling_eV": 0.96, "r²SCAN_gap_with_the_coupling_eV": 0.96, "valence_top_at": "M", "conduction_bottom_at": "M", "valence_spin_splitting_meV": 0, "valence_spin_splitting_coefficient_α_eV_Å": "under 0.05", "conduction_spin_splitting_meV": 0, "conduction_spin_splitting_coefficient_α_eV_Å": 0.06}, "ground_state": {"method": "r²SCAN+rVV10", "program": "dft", "energy_above_hull_meV_per_atom": 19, "magnetic_order": "none"}, "notes_on_the_results": {"notes": ["r²SCAN's gap with the coupling, 0.96 eV, is well under HSE06's with spin–orbit coupling, 1.62, which can make the spin splittings many times too large.", "Without the coupling, neither edge is a threefold level that lies clear of the other bands, so no split-off energy is given.", "Spins at the valence edge: the band's two branches lie within 1 meV of each other. Near M they have no splitting that is linear in k, or one with a coefficient under 0.05 eV Å. The fit gives about 0.025, which is too small to be resolved here.", "Spins at the conduction edge: the band's two branches lie within 1 meV of each other. Near M they part by 2αk, with a linear coefficient α of 0.06 eV Å roughly along [2 1 0], under 0.05 along [0 1 0], and next to nothing at right angles to both. The spins mix Rashba's pattern with Dresselhaus's. Their component along any one axis makes up at most 86% of their squared length, with each direction of k weighted by its splitting squared. The points that are equivalent to it, or nearly, have other axes, and over them all the share is 45%. Rashba's pattern makes up 31% of the spins' squared length, with the same weights.", "The remaining notes are on the crystal's structure and ground state.", "At its size, the gap in r²SCAN+rVV10 is typically 20 to 40% too narrow, by our tests, and can be under half the real one."]}, "run_times": {"this_property": ["r²SCAN single point, 2 runs (11 atoms): 11 s (48 k-points) and 23 s (180 k-points) on 4 vCPUs (Intel Xeon).", "r²SCAN single point with band energies (11 atoms, 5×5×5 k-mesh, bands at 93 k-points): 12 s on 16 vCPUs (Intel Xeon).", "r²SCAN single point with band energies (11 atoms, 5×5×5 k-mesh, bands at 7 k-points): 20 s on 4 vCPUs (Intel Xeon).", "r²SCAN+SOC single point with band energies (11 atoms, 80 k-points, with a search for the band edges over many further k-points): 39 s on 16 vCPUs (Intel Xeon).", "Together these used 17 vCPU-minutes."]}}